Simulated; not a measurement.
{"formula": "Mg0.625Cu0.375O", "space_group": "Fm-3m", "property": "random alloy", "of": {"alloy": "Mg1-xCuxO", "x": 0.375}, "method": {"name": "r²SCAN on a special quasirandom cell of 64 atoms, at 0 K and without the entropy of mixing; the gap is HSE06's without spin–orbit coupling, from that cell's highest filled level to its lowest empty one", "program": "The DFT code, and icet 4.0 for the arrangement", "known_error": "In our tests on nine magnetic oxides of copper, HSE06's gap was always wider than the measured one, by 1.4 eV on average."}, "notes": ["The gap is that of one small arrangement, whose outermost levels may lie on a few atoms, so it can differ in a larger cell.", "The cell's spins were started in the antiferromagnetic order that was found for CuO. No other start was tried, so a lower state may exist, and a real alloy's spins may be disordered. The mixing energy is taken from each end member's own lowest state, which for MgO has no moments.", "Without a U, r²SCAN's gap in a compound with moments on an open d shell can be several times too narrow, or missing.", "HSE06 can hold up the moments of an open d shell, and open a false gap in a compound that is really a metal, or make a real gap far too wide.", "r²SCAN can choose the wrong magnetic order for an end member, or give one to a crystal that really has none.", "The distances are means over each shared site's 6 nearest atoms in the structure that is given, and leave out any bond that the cell has formed since.", "The formation energy is relative to hcp Mg, fcc Cu and O₂ molecules."], "caution": "Some of these results are doubtful; see the notes after them.", "values": {"band_gap_eV": 3.13, "mixing_energy_meV_per_atom": 2.4, "interaction_parameter_eV_per_shared_site": 0.021, "formation_energy_eV_per_atom": -2.078, "net_spin_moment_μB_per_atom": 0.0, "mean_sizes_of_spin_moments_in_atomic_spheres_μB": {"Cu": 0.63, "O": 0.06}, "density_g_per_cm3": 4.82, "volume_Å3_per_atom": 9.47, "volume_above_vegards_law_percent": 2.4, "mean_lengths_of_the_given_structures_bonds_Å": {"Mg–O": 2.11, "Cu–O": 2.14}}, "structure": {"cell": {"a": 4.239}, "sites": [[{"Mg": 0.625, "Cu": 0.375}, "4a", 0, 0, 0], ["O", "4b", 0.5, 0.5, 0.5]], "relaxed_in": "r²SCAN", "starting_structure": "one between the relaxed MgO and CuO, both begun in the structure of MgO, which is a measured one from the Crystallography Open Database"}, "ground_state": {"method": "r²SCAN", "program": "dft", "energy_above_hull_meV_per_atom": 69}, "notes_on_the_results": {"notes": ["The cell didn't keep the structure that is given, since it was strained by 6%, so its values are those of a distorted form.", "By a learned potential, CuO would distort in this structure and gain 95 meV per atom. Its energy and volume leave that out, while the alloy's cell was free to distort, so the mixing energy may be too low, and the departure from Vegard's law may be the distortion's.", "Among measured and predicted phases the hull is of MgO (Fm-3m) and CuO (C2/c), and lies 67 meV per atom below the end members in this structure, from which the mixing energy is taken.", "The search for the arrangement kept half of the Cu atoms on the sites of each direction of spin, as a random alloy has them on average.", "The structure is the supercell's average, in MgO's symmetry, and the atoms lie up to 0.29 Å from its sites. A learned potential took the relaxation's first steps, and DFT finished it."]}, "run_times": {"this_property": ["r²SCAN single point, 2 runs (2 atoms): 5 s (8×8×8 k-mesh, spin-polarised) and 6 s (2,000 k-points) on 4 vCPUs (Intel Xeon).", "r²SCAN single point (64 atoms, 160 k-points, spin-polarised): 6.9 min on 16 vCPUs (Intel Xeon).", "r²SCAN relaxation (2 atoms, 8×8×8 k-mesh, 4 steps): 5 s on 4 vCPUs (Intel Xeon).", "r²SCAN relaxation (64 atoms, 75 k-points, spin-polarised, 5 steps): 10 min on 16 vCPUs (Intel Xeon).", "r²SCAN single point with band energies, 2 runs (2 atoms, 8×8×8 k-mesh): 3 s (bands at 2 k-points) and 6 s (bands at 108 k-points) on 4 vCPUs (Intel Xeon).", "r²SCAN single point with band energies, 2 runs (64 atoms, 160 k-points, spin-polarised): 9.3 min (bands at 149 k-points) and 15 min (bands at 53 k-points) on 16 vCPUs (Intel Xeon).", "The learned potential PET-MAD, first guess at the structure, which DFT may not use (2 atoms): 9 s on 4 vCPUs (AMD EPYC).", "r²SCAN single point, 10 runs: from 4 s (2 atoms, 10×10×10 k-mesh, light settings) to 9 s (8 atoms, 256 k-points, spin-polarised, light settings) on 4 vCPUs (Intel Xeon), summing to 68 s.", "r²SCAN single point (8 atoms, 3,456 k-points, spin-polarised): 7 s on 16 vCPUs (AMD EPYC).", "r²SCAN relaxation, 5 runs (2 atoms): from 9 s (17×17×17 k-mesh, 4 steps) to 18 s (24×24×24 k-mesh, spin-polarised, 2 steps) on 4 vCPUs (Intel Xeon), summing to 65 s.", "r²SCAN relaxation (8 atoms, 486 k-points, spin-polarised, 7 steps): 14 s on 16 vCPUs (Intel Xeon).", "r²SCAN single point with band energies (8 atoms, 3,456 k-points, bands at 270 k-points, spin-polarised): 9 s on 16 vCPUs (AMD EPYC).", "The learned potential PET-OMat, relaxations of the shaken end members, with the choice of their supercell (64 atoms): 2.1 min on 4 vCPUs (AMD EPYC).", "icet and the learned potential PET-OMat, search for a special quasirandom structure, and its relaxation to start DFT from, 2 runs (64 atoms): 60 to 76 s each on 4 vCPUs (AMD EPYC).", "HSE06 single point with band energies (64 atoms, 8 k-points, bands at 5 k-points, spin-polarised): 3.0 min on 32 vCPUs (Intel Xeon).", "Together these used 13 vCPU-hours.", "Its runs, timed or not, include those on its pure end members."]}}